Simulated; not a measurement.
{"formula": "Cd2(OH)3Cl", "space_group": "Pnma", "property": "band gap", "method": {"name": "HSE06, without phonons or spin–orbit coupling, but for the values that name the coupling", "program": "dft", "known_error": "In our tests on 31 oxides and halides of Zn, Cd, Ga, In, Ge, Sn or Sb, HSE06's gap was nearly always narrower than the measured one, by 0.55 eV on average."}, "values": {"band_gap_eV": 3.77, "gap_type": "direct", "valence_top_at": "Γ", "conduction_bottom_at": "Γ", "least_direct_gap_eV": 3.77, "band_gap_with_spin_orbit_eV": 3.76}, "structure": {"cell": {"a": 6.806, "b": 7.456, "c": 9.932}, "sites": [["Cd", "4a", 0, 0, 0], ["Cd", "4c", 0.1861, 0.25, 0.2632], ["O", "4c", 0.1803, 0.25, 0.0278], ["O", "8d", 0.061, 0.5526, 0.7812], ["H", "4c", 0.3092, 0.25, 0.9873], ["H", "8d", 0.079, 0.0487, 0.7219], ["Cl", "4c", 0.1908, 0.25, 0.5394]], "relaxed_in": "r²SCAN", "starting_structure": "a calculated one from the Materials Project"}, "ground_state": {"method": "r²SCAN", "program": "dft", "energy_above_hull_meV_per_atom": 0, "band_gap_eV": 2.68, "magnetic_order": "none"}, "notes_on_the_results": {"notes": ["The gap with spin–orbit coupling is HSE06's, less the 0.01 eV that the coupling takes from the gap in r²SCAN on this structure."]}, "run_times": {"this_property": ["HSE06 single point with band energies (36 atoms, 24 k-points, bands at 4 k-points): 30 s on 32 vCPUs (AMD EPYC).", "r²SCAN+SOC single point with band energies (36 atoms, 24 k-points, with a search for the band edges over many further k-points): 28 s on 16 vCPUs (AMD EPYC).", "Together these used 23 vCPU-minutes.", "Of these, the runs added for a study of the band edges with spin–orbit coupling (methods run: r²SCAN+SOC) used 7.5 vCPU-minutes.", "A calculation may also rest on runs that weren't added for it."]}}